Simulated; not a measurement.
{"formula": "PdIn3Sn", "space_group": "C2/m", "property": "optical response and colour of a metal", "method": {"name": "r²SCAN", "program": "dft", "known_error": "In our tests on 21 metals, its reflectance near 633 nm missed the measured one by 4 percentage points in the median, but by 19 to 28 in copper, TiN and AuAl₂, and in an earlier test by 38 in VN."}, "notes": ["The spectrum is that of independent particles, without local fields or spin–orbit coupling. The free electrons' damping isn't calculated, but taken as 0.1 eV. The transitions between bands are smeared by 0.1 eV, and their lifetimes, which would smooth peaks and dips, are left out.", "A reflectance is a flat surface's at normal incidence, and the colour is that of its mirror reflection in daylight. They and ε are means over polarisations. The film is free-standing and has that mean ε, and the sunlight is AM1.5G. The sphere is far smaller than the wavelength, and a value for a range is a mean over photon energy.", "The lowest plasmon is taken as the first energy at which ε₁ rises through zero with an ε₂ under 2, or under 5 if that zero is sharp. The strongest peak of energy loss can lie far higher. Over 8 eV ε₁ often grazes zero, so the plasmon can be many eV wide, and another zero could have counted. Its energy hasn't been tested against measurement.", "The remaining notes are on the crystal's structure and ground state.", "r²SCAN puts grey tin, the reference for Sn, about 0.1 eV per atom too far below white tin, the metal (against the real difference in Mehl et al., arXiv:2010.07168). So a metal's formation energy can be about 0.1 eV too high for each Sn atom, as our fit to measured intermetallics also finds, with a wide scatter. That changes its energy above the hull only where elemental Sn is a competing phase."], "values": {"unscreened_plasma_energy_of_free_electrons_eV": 5.69, "least_unscreened_plasma_energy_over_polarisations_eV": 5.18, "polarisation_of_plasmon_and_onset": "in the direction in which the crystal conducts best", "lowest_plasmon_eV": 11.74, "interband_onset_eV": null, "reflectance_percent": {"450 nm": 75, "550 nm": 76, "633 nm": 75, "650 nm": 76}, "permittivity_at_633_nm": {"ε1": -21, "ε2": 25}, "interband_ε2": {"0.5 eV": 117, "0.75 eV": 79, "1 eV": 56, "1.25 eV": 42, "1.5 eV": 36, "2 eV": 24, "3 eV": 9.5, "5 eV": 3.7}, "plasmonic_quality_−ε1/ε2_at_633_nm": 0.83, "colour_CIELAB": {"L*": 90, "a*": -1, "b*": 1, "C*": 1}, "sunlight_absorbed_by_an_opaque_piece_percent": 23, "daylight_through_a_10_nm_film_percent": 17, "width_of_hyperbolic_range_eV": 0.0, "absorption_of_a_small_sphere_in_water_um2_per_um3": {"400 to 700 nm": 10, "700 to 1350 nm": 2.6}, "mean_interband_ε2_from_800_to_2500_nm": 61}, "structure": {"cell": {"a": 11.084, "b": 8.707, "c": 6.611, "beta": 130.28}, "sites": [["Pd", "4i", 0.2423, 0, 0.1182], ["In", "4i", 0.4506, 0, 0.6727], ["In", "8j", 0.2224, 0.3024, 0.1945], ["Sn", "4i", 0.0721, 0, 0.3046]], "relaxed_in": "r²SCAN", "starting_structure": "a calculated one from the Alexandria database"}, "ground_state": {"method": "r²SCAN", "program": "dft", "energy_above_hull_meV_per_atom": 113, "magnetic_order": "none"}, "notes_on_the_results": {"notes": ["The free electrons' plasma energy is 5.69 eV (6.5 nearly perpendicular to the ab plane, 5.3 along b and 5.2 at 6° from a). The plasmon is given for light polarised in the direction in which the crystal conducts best. With the transitions between bands, the lowest plasmon lies at 11.74 eV, where that polarisation's ε₁ rises through zero and ε₂, with the free electrons' part, is 0.51.", "For light polarised in the direction in which the crystal conducts best, the ε₂ of the transitions between bands is already over 1 at 0.3 eV, the lowest energy that is looked at, so no onset is given. A clear window, in which it stays under 1 just above the plasmon, is looked for only where the plasmon lies under 5 eV.", "At 633 nm, by axis, ε is −30 + 18i nearly perpendicular to the ab plane, −18 + 25i along b and −15 + 32i at 5° from a. Depending on the polarisation, the reflectance runs from 70 to 84%, a contrast of 13 points by the unrounded values.", "The absorption of a small sphere of it in water has no strong, clear peak between 0.5 and 5 eV, but rises to 135 μm² per μm³ by 5 eV. The sphere's plasmon needs ε₁ near −3.5 and a small ε₂."]}, "run_times": {"this_property": ["r²SCAN single point with independent-particle optics (10 atoms, 252 k-points, 151 bands, k·p interpolation between the k-points): 67 s on 16 vCPUs (Intel Xeon)."]}}